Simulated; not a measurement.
{"formula": "NaCe5S8", "space_group": "I-4", "property": "band gap", "method": {"name": "HSE06, without phonons or spin–orbit coupling", "program": "dft", "known_error": "We have no test on such magnets, and in our tests on 44 magnetic insulators of 3d metals HSE06 missed the measured gap by 0.7 eV on average."}, "notes": ["The remaining notes are on the crystal's structure and ground state.", "r²SCAN leaves the 4f electron of trivalent Ce at the Fermi level, which can make an insulator a metal. A partly filled 4f shell has several states in r²SCAN, and a calculation can end in one that is up to 0.1 eV per atom above the lowest.", "r²SCAN can choose the wrong magnetic order, or give one to a crystal that really has none."], "caution": "The crystal's structure or ground state is in some doubt; see the notes after the results.", "structure": {"cell": {"a": 8.656, "c": 8.649}, "sites": [["Na", "2a", 0, 0, 0], ["Ce", "2c", 0, 0.5, 0.25], ["Ce", "8g", 0.1299, 0.2521, 0.6297], ["S", "8g", 0.0721, 0.3252, 0.9502], ["S", "8g", 0.0745, 0.1819, 0.3125]], "relaxed_in": "r²SCAN", "starting_structure": "a calculated one from the Materials Project"}, "values": {"band_gap_eV": 2.82, "gap_type": "direct", "valence_top_at": "Γ", "conduction_bottom_at": "Γ", "least_direct_gap_eV": 2.82}, "ground_state": {"method": "r²SCAN", "program": "dft", "energy_above_hull_meV_per_atom": 0, "band_gap_eV": 0.78, "magnetic_order": "ferrimagnetic", "kind_of_order_is_decided_in_this_method": false}, "notes_on_the_results": {"notes": ["Both edges belong to the majority spin.", "The remaining notes are on the crystal's structure and ground state.", "The magnetic order is undecided, since the lowest states are too close to rank with confidence.", "The gap depends on the order: in r²SCAN and on the same k-points, another state, with a net moment of 1.0 μB per formula unit, has a gap that is 0.06 eV wider.", "The magnetic order is in doubt, since the runs that ranked the orders may have filled the orbitals differently."]}, "run_times": {"this_property": ["HSE06 single point with band energies, with its SCF unconverged, 2 runs (14 atoms, 3×3×3 k-mesh, bands at 9 k-points, spin-polarised): 75 s to 1.9 min each on 16 vCPUs.", "PBEsol+U single point, with its SCF unconverged, 2 runs (14 atoms, 2×2×2 k-mesh, spin-polarised): 7.3 to 12 min each on 4 vCPUs (Intel Xeon).", "PBEsol+U single point, 2 runs (14 atoms, 2×2×2 k-mesh, spin-polarised): 18 s to 16 min each on 4 vCPUs (Intel Xeon).", "PBEsol+U search for the lowest filling of the orbitals (14 atoms, 2×2×2 k-mesh, spin-polarised, light settings): 2.4 min on 4 vCPUs (Intel Xeon).", "HSE06 single point with band energies (14 atoms, 3×3×3 k-mesh, bands at 9 k-points, spin-polarised): 16 min on 16 vCPUs (Intel Xeon).", "Together these used 7.7 vCPU-hours."]}}